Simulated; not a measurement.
{"formula": "CsH3PO3F", "space_group": "P2_1/c", "property": "spin–orbit splittings at the band edges", "method": {"name": "r²SCAN with spin–orbit coupling", "program": "dft", "known_error": "In our tests on 11 semiconductors with no atom heavier than tellurium, r²SCAN's split-off energies were typically 5% under the measured ones (in Carrier and Wei, arXiv:cond-mat/0403409), while its gaps are usually too narrow, and its spin splittings have had only one test against measurement (Sakano et al., arXiv:1205.3005)."}, "notes": ["The bands, and so the gap, were made self-consistent with spin–orbit coupling, with no atom moved.", "The crystal has an inversion, which with time reversal keeps every level twofold, so no band's spins are split.", "Coordinates of k are in the reciprocal axes of the conventional cell.", "The remaining notes are on the crystal's structure and ground state.", "The gap in r²SCAN+rVV10 is typically 20 to 30% too narrow, by our tests."], "structure": {"cell": {"a": 5.521, "b": 4.825, "c": 18.029, "beta": 91.04}, "sites": [["Cs", "4e", 0.2195, 0.1689, 0.4146], ["H", "4e", 0.1688, 0.0756, 0.2271], ["H", "4e", 0.2493, 0.5317, 0.5551], ["H", "4e", 0.3214, 0.5964, 0.2422], ["P", "4e", 0.2979, 0.2256, 0.1739], ["O", "4e", 0.183, 0.1756, 0.0981], ["O", "4e", 0.2451, 0.5394, 0.1924], ["O", "4e", 0.4363, 0.6578, 0.3179], ["F", "4e", 0.2854, 0.6917, 0.5182]], "relaxed_in": "r²SCAN+rVV10", "starting_structure": "a measured one from the Crystallography Open Database"}, "values": {"r²SCAN_gap_without_the_coupling_eV": 7.43, "r²SCAN_gap_with_the_coupling_eV": 7.42, "valence_top_at": "near k = (0.33, 0, −0.33)", "conduction_bottom_at": "near k = (0.5, 0.42, 0)", "valence_spin_splitting_meV": 0, "valence_spin_splitting_coefficient_α_eV_Å": 0, "conduction_spin_splitting_meV": 0, "conduction_spin_splitting_coefficient_α_eV_Å": 0}, "ground_state": {"method": "r²SCAN+rVV10", "program": "dft", "energy_above_hull_meV_per_atom": 8, "magnetic_order": "none"}, "notes_on_the_results": {"notes": ["Without the coupling, neither edge is a threefold level that lies clear of the other bands, so no split-off energy is given."]}, "run_times": {"this_property": ["r²SCAN single point (36 atoms, 24 k-points): 16 s on 4 vCPUs (AMD EPYC).", "r²SCAN single point (36 atoms, 84 k-points): 14 s on 16 vCPUs (AMD EPYC).", "r²SCAN single point with band energies, 3 runs (36 atoms, 24 k-points): from 11 s (bands at 10 k-points) to 22 s (bands at 57 k-points) on 16 vCPUs (AMD EPYC), summing to 46 s.", "r²SCAN+SOC single point with band energies (36 atoms, 24 k-points, with a search for the band edges over many further k-points): 23 s on 16 vCPUs (AMD EPYC).", "Together these used 23 vCPU-minutes."]}}